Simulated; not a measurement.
{"formula": "La4BiTe3", "space_group": "I4/mmm", "property": "Bader charges", "method": {"name": "r²SCAN+rVV10, with Bader's analysis of the density", "program": "our DFT code", "known_error": "In our tests on over 100 crystals, our DFT code's and VASP's mean charges of an element differed by 0.01 e in the median, and by about 0.3 e at most, in perchlorates, where our DFT code's match a calculation with all the electrons."}, "notes": ["A Bader charge is not an oxidation state: in a salt it's usually smaller, and in an alloy it also counts how the atoms share the space.", "Our own script averages the atoms' charges, and gives any maximum of the density on a bond between two like atoms of a non-metal or metalloid to those atoms.", "Electrons between the atoms, as in an electride, count as an atom's unless the density has a maximum there.", "The values leave out spin–orbit coupling."], "values": {"mean_charges_e": {"La": 1.51, "Bi": -1.65, "Te": -1.47}, "mean_basin_volumes_Å3": {"La": 24.9, "Bi": 45.9, "Te": 43.2}}, "structure": {"cell": {"a": 6.505, "c": 13.002}, "sites": [["La", "4c", 0, 0.5, 0], ["La", "4e", 0, 0, 0.2503], ["Bi", "2a", 0, 0, 0], ["Te", "2b", 0, 0, 0.5], ["Te", "4d", 0, 0.5, 0.25]], "relaxed_in": "r²SCAN+rVV10", "starting_structure": "a calculated one from the Alexandria database"}, "ground_state": {"method": "r²SCAN+rVV10", "program": "our DFT code", "energy_above_hull_meV_per_atom": 0, "magnetic_order": "none"}, "run_times": {"this_property": ["Our DFT code, r²SCAN+rVV10 single point with Bader charges (8 atoms, 392 k-points): 36 s on 4 vCPUs (AMD EPYC)."]}}